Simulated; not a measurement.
{"formula": "Zr5BBi3", "space_group": "P6_3/mcm", "property": "optical response and colour of a metal", "method": {"name": "r²SCAN", "program": "dft", "known_error": "In our tests on 21 metals, its reflectance near 633 nm missed the measured one by 4 percentage points in the median, but by 19 to 28 in copper, TiN and AuAl₂, and in an earlier test by 38 in VN."}, "notes": ["The spectrum is that of independent particles, without local fields or spin–orbit coupling. The free electrons' damping isn't calculated, but taken as 0.1 eV. The transitions between bands are smeared by 0.1 eV, and their lifetimes, which would smooth peaks and dips, are left out.", "A reflectance is a flat surface's at normal incidence, and the colour is that of its mirror reflection in daylight. They and ε are means over polarisations. The film is free-standing and has that mean ε, and the sunlight is AM1.5G. The sphere is far smaller than the wavelength, and a value for a range is a mean over photon energy.", "The lowest plasmon is taken as the first energy at which ε₁ rises through zero with an ε₂ under 2, or under 5 if that zero is sharp. The strongest peak of energy loss can lie far higher. Over 8 eV ε₁ often grazes zero, so the plasmon can be many eV wide, and another zero could have counted. Its energy hasn't been tested against measurement."], "values": {"unscreened_plasma_energy_of_free_electrons_eV": 2.26, "least_unscreened_plasma_energy_over_polarisations_eV": 1.97, "polarisation_of_plasmon_and_onset": "along c", "lowest_plasmon_eV": 17.15, "interband_onset_eV": null, "reflectance_percent": {"450 nm": 47, "550 nm": 54, "633 nm": 52, "650 nm": 52}, "permittivity_at_633_nm": {"ε1": 5.0, "ε2": 22}, "interband_ε2": {"0.5 eV": 75, "0.75 eV": 51, "1 eV": 34, "1.25 eV": 23, "1.5 eV": 26, "2 eV": 22, "3 eV": 15, "5 eV": 12}, "colour_CIELAB": {"L*": 78, "a*": -2, "b*": 6, "C*": 6}, "sunlight_absorbed_by_an_opaque_piece_percent": 45, "daylight_through_a_10_nm_film_percent": 21, "width_of_hyperbolic_range_eV": 0.0, "absorption_of_a_small_sphere_in_water_um2_per_um3": {"400 to 700 nm": 13, "700 to 1350 nm": 4.8}, "mean_interband_ε2_from_800_to_2500_nm": 39}, "structure": {"cell": {"a": 8.677, "c": 5.877}, "sites": [["Zr", "4d", "1/3", "2/3", 0], ["Zr", "6g", 0.2267, 0, 0.25], ["B", "2b", 0, 0, 0], ["Bi", "6g", 0.6013, 0, 0.25]], "relaxed_in": "r²SCAN", "starting_structure": "a calculated one from the Alexandria database"}, "ground_state": {"method": "r²SCAN", "program": "dft", "energy_above_hull_meV_per_atom": 0, "magnetic_order": "none"}, "notes_on_the_results": {"notes": ["The free electrons' plasma energy is 2.26 eV (2.0 across c and 2.8 along c). The plasmon is given for light polarised along c, where the crystal conducts best. That polarisation's ε₁ first rises through zero at 0.28 eV, but with an ε₂ of 121 that is too damped to count as a plasmon. The lowest zero that is sharp, or has little loss, is the plasmon at 17.15 eV.", "For light polarised along c, the ε₂ of the transitions between bands is already over 1 at 0.3 eV, the lowest energy that is looked at, so no onset is given. A clear window, in which it stays under 1 just above the plasmon, is looked for only where the plasmon lies under 5 eV.", "At 633 nm, depending on the polarisation, it reflects 49% across c and 57% along c, a contrast of 8 points.", "The absorption of a small sphere of it in water has no strong, clear peak between 0.5 and 5 eV, but rises to 42 μm² per μm³ by 5 eV. The sphere's plasmon needs ε₁ near −3.5 and a small ε₂.", "From 2.93 eV to 5.13 eV, ε₁ is negative for one polarisation and positive for another, and that is the widest of several such stretches. But to count as hyperbolic it has to be larger in size than ε₂ in both, and no such range is 0.05 eV wide. Within that stretch it comes nearest at 3.60 eV, where ε is 4.7 + 13i across c and −4.1 + 13i along c."]}, "run_times": {"this_property": ["r²SCAN single point with independent-particle optics (18 atoms, 200 k-points, 268 bands, k·p interpolation between the k-points): 3.3 min on 4 vCPUs (AMD EPYC)."]}}